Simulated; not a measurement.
{"formula": "ZnSb4(NH3)6S7", "space_group": "P-1", "property": "point defect", "of": {"defect": "S vacancy", "site": ["S", "2i", 0.4362, 0.1329, 0.6915]}, "method": {"name": "r²SCAN+rVV10 supercell at one k-point, searched from several starting structures in PBEsol, corrected for its size, and set against HSE06's band edges", "program": "VASP 6.6.1, with our DFT code for the band edges and the permittivity, and pydefect 0.10.1 for the correction", "known_error": "Seven anion vacancies' levels were 0.6 eV from measured ones on average; formation energies were 0.5 eV off for Schottky and Frenkel pairs, nearly all in halides, and a like calculation of neutral oxygen vacancies was 0.8 eV off."}, "notes": ["The remaining notes are on the crystal's structure and ground state.", "The gap in r²SCAN+rVV10 is typically 20 to 30% too narrow, by our tests."], "caution": "Some of these results are doubtful; see the notes after them.", "values": {"stable_charges": null, "transition_levels": null, "formation_energy_with_fermi_level_at_valence_band_top_eV": null, "formation_energy_with_fermi_level_in_mid_gap_eV": null}, "structure": {"cell": {"a": 7.16, "b": 11.677, "c": 12.421, "alpha": 104.56, "beta": 89.63, "gamma": 99.84}, "sites": [["Zn", "2i", 0.17, 0.2453, 0.3397], ["Sb", "2i", 0.1864, 0.216, 0.815], ["Sb", "2i", 0.2626, 0.5238, 1.0025], ["Sb", "2i", 0.2839, 0.7016, 0.2865], ["Sb", "2i", 0.3772, 0.8851, 0.0635], ["N", "2i", -0.0069, 0.3736, 0.3124], ["N", "2i", 0.0883, 0.8644, 0.6249], ["N", "2i", 0.1366, 0.1481, 0.1628], ["N", "2i", 0.2091, 0.3485, 0.5111], ["N", "2i", 0.3493, 0.1233, 0.372], ["N", "2i", 0.4279, 0.3593, 0.3076], ["H", "2i", 0.0664, 0.1923, 0.1198], ["H", "2i", 0.0503, 0.6293, 0.7664], ["H", "2i", 0.0676, 0.9341, 0.5937], ["H", "2i", 0.0658, 0.4585, 0.3456], ["H", "2i", 0.122, 0.3109, 0.5629], ["H", "2i", 0.1245, 0.6353, 0.6418], ["H", "2i", 0.0624, 0.0629, 0.1471], ["H", "2i", 0.1611, 0.8124, 0.5666], ["H", "2i", 0.1772, 0.8998, 0.6932], ["H", "2i", 0.1849, 0.4336, 0.5203], ["H", "2i", 0.2645, 0.1451, 0.1269], ["H", "2i", 0.2768, 0.0408, 0.3744], ["H", "2i", 0.3452, 0.3562, 0.5401], ["H", "2i", 0.4167, 0.4481, 0.332], ["H", "2i", 0.4478, 0.1068, 0.3132], ["H", "2i", 0.4237, 0.1583, 0.4461], ["H", "2i", 0.4673, 0.651, 0.6424], ["H", "2i", 0.4731, 0.3427, 0.2281], ["S", "2i", 0.0336, 0.6481, 0.9799], ["S", "2i", 0.0579, 0.8429, 0.3471], ["S", "2i", 0.2806, 0.4235, 0.8005], ["S", "2i", 0.3048, 0.6394, 0.4513], ["S", "2i", 0.344, 0.9483, 0.8864], ["S", "2i", 0.4362, 0.1329, 0.6915], ["S", "2i", 0.4663, 0.2835, 0.0151]], "relaxed_in": "r²SCAN+rVV10", "starting_structure": "a calculated one from the Materials Project"}, "ground_state": {"method": "r²SCAN+rVV10", "program": "our DFT code", "energy_above_hull_meV_per_atom": 0, "magnetic_order": "none"}, "notes_on_the_results": {"notes": ["Charges from +2 to −2 were calculated, in a supercell of 144 atoms whose images lie 12.6 Å apart. There, at one mean-value k-point, away from Γ, VASP relaxed 15 defect structures with PBEsol, and then, with r²SCAN+rVV10, the best at each charge that the defect held. A relaxation stops, often at its first step in the second functional, once it is predicted to gain under 4 meV more in the first or 8 meV in the second, and that gain is counted. One that runs out of steps may have up to 50 meV left. The size correction (after Kumagai and Oba) uses a static permittivity of 8 to 24 by axis. Of three sites it is on the one that is lowest at a charge of +2, by 0.01 and 0.26 eV in PBEsol. Its other charges were started only there, and on another site its levels may differ. Of the seven sites that S has, only three were calculated.", "The band edges are HSE06's, by our DFT code, 2.5 eV apart. Aligned by the mean electrostatic potential, HSE06's valence-band top lies 0.25 eV below r²SCAN+rVV10's, and its conduction-band bottom 0.23 eV above r²SCAN+rVV10's, whose gap is 2.03 eV with the supercell's settings. These values leave out spin–orbit coupling, which narrows the ground state's gap by 0.03 eV. Unless it is said below, a deep level stays put while those edges move, so its depth changes by that edge's shift.", "The defect's levels aren't settled, since at a charge of +1 and −1 a run didn't finish or didn't settle.", "The study goes on without counting those runs of the defect, so none of the numbers below is settled. That leaves no calculated state at a charge of −1, though one there may be stable. It may lie far lower, so any formation energy below may be far too high, and any charge beyond those that were calculated is a guess. As the Fermi level rises through the gap, the defect's charge goes from +2 to +1, then 0, then −2. (+2/+1) lies 0.57 eV above the valence-band top and 1.94 eV below the conduction-band bottom: its electron traps itself on and around one Sb (one with 2 S neighbours). That comes from the closed shell's own orbital, counted from the band edge, which avoids the self-interaction that spreads such a carrier. This level moves with that edge, so HSE06's shift is no part of its depth. (+1/0) isn't settled: it comes out 1.24 eV above the valence-band top and 1.27 eV below the conduction-band bottom, but would move towards the trapped electron's level by as much as that one is too deep. The crossing (+2/0) doesn't depend on that, and lies 0.90 eV above the valence-band top. (0/−2) isn't settled: at a charge of −1, a state that holds its hole may be missing. Whatever that state's energy, the charges 0 and −2 cross 2.13 eV above the valence-band top and 0.38 eV below the conduction-band bottom. The charge of 0 may not be stable at all, since the state at a charge of −1 may lie lower.", "At a charge of +2, its 2 nearest Sb (at first 2.50 Å away) move by up to 0.4 Å outwards and 0.3 Å inwards, and its 2 nearest H (at first 3.03 Å away) move about 0.05 Å inwards. At a charge of 0, its 2 nearest Sb (at first 2.50 Å away) move about 0.35 Å inwards, and its 2 nearest H (at first 3.03 Å away) move about 0.05 Å outwards. At a charge of −2, its 2 nearest Sb (at first 2.50 Å away) move about 0.2 Å inwards, and its 2 nearest H (at first 3.03 Å away) move by under 0.05 Å on average. At a charge of +1 the defect has the trapped electron. 42% of its orbital is on one Sb, with 27% in all on two S nearby. The Sb's 2 bonds to S, of 2.31 to 2.35 Å, lengthen by between 0.03 and 0.11 Å. Another bond of 2.69 Å, between one S and one Sb, lengthens by 0.36 Å. Farther out, one Sb at 4.16 Å moves most, by 0.27 Å.", "Formation energy, not settled: 0.95 eV with the Fermi level in mid-gap (−0.86 eV at the valence-band top and 0.19 eV at the conduction-band bottom), with a chemical potential, counted from the element at 0 K, of −0.64 eV for S, in equilibrium with elemental Sb, solid NH₃ from the Materials Project, solid ZnS from the Materials Project and solid NH₄SbS₂ from our own calculations. By these energies the crystal can't form from H₂ and N₂ at 1000 K and 1 bar (−0.71 eV for H and −1.03 eV for N), so the growth that needs the least of those gases is taken, whether or not it is the best. Where the energy is below zero, the defect would form until it had moved the Fermi level.", "At a charge of +1 the defect can capture a hole from the valence-band top, which frees 0.57 eV. Its luminescence isn't settled, since its levels aren't, so these numbers are only for information. The atoms then move, by 4.4 amu^½ Å in mass-weighted distance, and give 0.41 eV to phonons, so the emission peaks at 0.16 eV. Of that relaxation, 0.19 eV is the correction for the cell's size, mostly for the ions' polarisation beyond it. The motion and its forces are only those within the cell. By the forces that set off that motion, the phonons' mean energy is 41 meV, and so the Huang–Rhys factor is 10. That makes the band 0.30 eV wide at half its height in the cold, and 0.38 eV at 300 K. The two states' parabolas cross 0.02 eV up, which is the classical barrier to capture without light. Any error in HSE06's gap passes into these energies.", "At a charge of +1 and −1 at least one starting structure didn't settle, or rearranged the whole cell, and is left out.", "These further numbers aren't settled. With a calculated band mass of 2.2 free-electron masses, a hydrogen-like model would bind the hole at a charge of −1 by roughly 0.67 eV, though it doesn't hold for so tight an orbit."]}, "run_times": {"this_property": ["Our DFT code, r²SCAN single point, 2 runs (72 atoms): 12 s (12 k-points) and 26 s (48 k-points) on 16 vCPUs.", "Our DFT code, r²SCAN single point with band energies, 5 runs (72 atoms): from 18 s (12 k-points, bands at 15 k-points) to 69 s (12 k-points, bands at 69 k-points) on 16 vCPUs, summing to 3.6 min.", "Our DFT code, HSE06 single point with band energies (72 atoms, 6 k-points, bands at 5 k-points): 10 min on 32 vCPUs (Intel Xeon).", "Our DFT code, r²SCAN DFPT Γ-point phonons, permittivity and Born charges with their ground state (72 atoms, 20 k-points, further k-points of its own for the field's response): 5.8 min on 16 vCPUs (AMD EPYC).", "Our DFT code, r²SCAN DFPT Γ-point phonons with their ground state (72 atoms, 72 k-points): 34 min on 16 vCPUs (AMD EPYC).", "pydefect, finite-size charge corrections, 13 runs: 2 to 6 s each on 4 vCPUs, summing to 38 s.", "Its runs, timed or not, include those on the perfect crystal, and any on an element, but not those behind its hull of competing phases."]}}